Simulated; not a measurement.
{"formula": "Cs3K2InCl6", "space_group": "C2/m", "property": "relaxed structure and formation energy", "method": {"name": "r²SCAN+rVV10", "program": "dft"}, "notes": ["A learned potential took the relaxation's first steps, and DFT finished it. No distortion of lower symmetry was looked for, except any that an order of spins or orbitals brings, so the crystal may be unstable against one.", "The hull is built from a list of measured and predicted phases of these elements, in the same method. Most of those were relaxed by a learned potential and then loosely by DFT, which in a few left the potential's cell as it was.", "A label such as Cs1 counts that element's sites, in the structure's order.", "The formation energy is relative to bcc Cs, bcc K, fcc In and Cl₂ molecules.", "Our list of phases has no other structure of this formula, so none was compared.", "The gap of a halide in r²SCAN+rVV10 is typically 25 to 35% too narrow, by our tests."], "values": {"formation_energy_eV_per_atom": -2.056, "energy_above_hull_meV_per_atom": 64, "cohesive_energy_eV_per_atom": 3.28, "band_gap_eV": 3.48, "gap_is_direct": false, "least_direct_gap_eV": 3.65, "density_g_per_cm3": 3.12, "volume_Å3_per_atom": 35.69, "magnetic_order": "none", "dimensions_of_bonding": 3, "is_polar": false, "nearest_neighbours_Å": {"K–Cl": 3.14, "In–Cl": 3.19, "Cs–Cl": 3.41}, "neighbours": {"Cs1 and Cs2": "6 Cl at 3.41 to 3.44 Å [CsCl₆ octahedron, angles 84 to 95°]", "K": "6 Cl (2 at 3.14, 2 at 3.16 and 2 at 3.17 Å) [KCl₆ octahedron, angles 86 to 94°]", "In": "6 Cl (4 at 3.19 and 2 at 3.22 Å) [InCl₆ octahedron, angles 84 to 96°]", "Cl1": "2 K at 3.16 Å, 1 In at 3.22 Å and 3 Cs (2 at 3.42 and 1 at 3.43 Å)", "Cl2": "3 K (1 at 3.14 and 2 at 3.17 Å) and 3 Cs (1 at 3.41 and 2 at 3.44 Å)", "Cl3": "1 K at 3.14 Å, 2 In at 3.19 Å and 3 Cs (2 at 3.41 and 1 at 3.43 Å)"}, "lowest_mixture_of_other_formulas": [{"formula": "CsCl", "space_group": "Pm-3m", "share_of_atoms": 0.333, "formation_energy_eV_per_atom": -2.341, "structure_is_from": "the Materials Project"}, {"formula": "KCl", "space_group": "Fm-3m", "share_of_atoms": 0.333, "formation_energy_eV_per_atom": -2.288, "structure_is_from": "the Materials Project"}, {"formula": "Cs3InCl6", "space_group": "Pbcm", "share_of_atoms": 0.278, "formation_energy_eV_per_atom": -2.076, "structure_is_by_analogy": true}, {"formula": "In", "share_of_atoms": 0.056}], "energy_above_that_mixture_meV_per_atom": 64}, "structure": {"cell": {"a": 20.312, "b": 4.631, "c": 9.363, "beta": 103.51}, "sites": [["Cs", "2a", 0, 0, 0], ["Cs", "4i", 0.336, 0, 0.6631], ["K", "4i", 0.3317, 0, 0.1627], ["In", "2c", 0, 0, 0.5], ["Cl", "4i", 0.1628, 0, 0.6058], ["Cl", "4i", 0.1727, 0, 0.0704], ["Cl", "4i", 0.4906, 0, 0.2614]], "relaxed_in": "r²SCAN+rVV10", "before_relaxation": {"source": "a calculated one from the Alexandria database", "space_group": "C2/m", "cell": {"a": 20.769, "b": 4.761, "c": 9.536, "beta": 103.42}, "sites": [["Cs", "2a", 0, 0, 0], ["Cs", "4i", 0.3348, 0, 0.6655], ["K", "4i", 0.3325, 0, 0.1654], ["In", "2c", 0, 0, 0.5], ["Cl", "4i", 0.1624, 0, 0.5999], ["Cl", "4i", 0.1722, 0, 0.0704], ["Cl", "4i", 0.4929, 0, 0.2614]]}}, "notes_on_the_results": {"notes": ["Through its 6 Cl, In shares edges with 2 In. That count leaves out Cs and K.", "No moments survive from a start with parallel spins.", "The band gap is indirect, from the zone-boundary point k = (0.5, 0.5, −0.5) to the zone-boundary point k = (1, 0, −0.5). The least direct gap lies at the zone-boundary point k = (1, 0, −0.5). Here k is in the reciprocal axes of the conventional cell."], "on_the_method": {"known_error": "On compounds with a large volume per atom in our tests, it missed measured formation enthalpies by 0.06 eV per atom and volumes by 1.7% on average. Its competing phases and elements may have used any of our builds. Put on one zero, their energies agreed within 0.13 meV per atom in nine of ten, but about one magnetic run in fifty ended in another state."}}, "run_times": {"relaxation_and_ground_state": ["The learned potential PET-MAD, first guess at the structure, which DFT may not use (12 atoms): 18 s on 4 vCPUs (AMD EPYC).", "r²SCAN+rVV10 single point (12 atoms, 24 k-points, spin-polarised): 16 s on 4 vCPUs (Intel Xeon).", "r²SCAN+rVV10 relaxation, 2 runs (12 atoms): 7 s (24 k-points, 6 steps) and 11 s (96 k-points, 2 steps) on 16 vCPUs (Intel Xeon).", "r²SCAN+rVV10 single point with band energies, 2 runs (12 atoms, 24 k-points): 6 s (bands at 39 k-points) and 15 s (bands at 75 k-points) on 16 vCPUs.", "r²SCAN+rVV10 single point with band energies (12 atoms, 24 k-points, bands at 15 k-points): 15 s on 4 vCPUs (Intel Xeon).", "Together these used 14 vCPU-minutes."]}}